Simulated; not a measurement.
{"formula": "C13H15N3O2", "space_group": "P-1", "property": "refractive index and optical absorption", "method": {"name": "r²SCAN+rVV10 by independent particles, moved to HSE06's gap, without excitons, local fields, phonons or spin–orbit coupling", "program": "dft", "known_error": "In our tests on three crystals of molecules or rare-gas atoms the refractive index was 6 to 9% too high, partly because their relaxed cells are denser than the measured ones."}, "notes": ["Local fields, which are strong in a molecule or a molecular ion, would lower the index most along its bonds, and can halve the birefringence, though they hardly changed a carbonate's.", "The onsets rest on HSE06's gap, which is too narrow in such crystals, and leave out excitons, which lower a real edge and so take back much of that error, or reverse it. In our two tests, that gap lay 0.3 and 0.4 eV above the measured edge of absorption.", "Coordinates of k are in the reciprocal axes of the conventional cell.", "The remaining notes are on the crystal's structure and ground state.", "In a crystal of molecules, the gap in r²SCAN+rVV10 was typically 35 to 45% narrower than by G₀W₀ in our tests."], "values": {"refractive_index_at_long_wavelengths": 1.79, "electronic_permittivity": 3.21, "refractive_index_at_589_nm": 1.86, "refractive_index_at_589_nm_by_polarisation": {"at 12° from a": 1.56, "at 38° from b": 1.85, "at 25° from c": 2.12}, "birefringence_at_long_wavelengths": 0.461, "birefringence_at_589_nm": 0.562, "abbe_number": 15, "onset_of_direct_absorption_at_1_per_μm_eV": 3.39, "onset_above_band_gap_eV": 0.04, "onset_of_direct_absorption_at_10_per_μm_eV": 3.64, "direct_absorption_at_589_nm_per_μm": 0, "efficiency_of_an_ideal_solar_cell_0.5_μm_thick_by_direct_absorption_percent": 1.7}, "structure": {"cell": {"a": 7.051, "b": 8.324, "c": 10.501, "alpha": 98.31, "beta": 108.84, "gamma": 97.32}, "sites": [["C", "2i", 0.104, 0.0207, 0.1792], ["C", "2i", 0.1736, 0.492, 0.7818], ["C", "2i", 0.1718, 0.4204, 0.8926], ["C", "2i", 0.189, 0.2019, 0.233], ["C", "2i", 0.2589, 0.7964, 0.4955], ["C", "2i", 0.2631, 0.667, 0.5649], ["C", "2i", 0.2637, 0.5111, 0.0267], ["C", "2i", 0.267, 0.1106, 0.5708], ["C", "2i", 0.2715, 0.6562, 0.8047], ["C", "2i", 0.271, 0.938, 0.5918], ["C", "2i", 0.2679, 0.4394, 0.1475], ["C", "2i", 0.3568, 0.676, 0.0481], ["C", "2i", 0.3619, 0.7482, 0.9386], ["H", "2i", 0.0534, 0.9997, 0.8903], ["H", "2i", 0.0957, 0.4227, 0.6781], ["H", "2i", 0.0964, 0.2934, 0.8752], ["H", "2i", 0.098, 0.2605, 0.286], ["H", "2i", 0.1046, 0.9625, 0.266], ["H", "2i", 0.1246, 0.1188, 0.492], ["H", "2i", 0.1956, 0.9621, 0.1268], ["H", "2i", 0.2544, 0.7868, 0.3911], ["H", "2i", 0.2793, 0.1906, 0.6661], ["H", "2i", 0.2891, 0.4854, 0.4315], ["H", "2i", 0.3468, 0.224, 0.303], ["H", "2i", 0.3482, 0.4494, 0.5919], ["H", "2i", 0.3924, 0.157, 0.5382], ["H", "2i", 0.428, 0.7466, 0.1519], ["H", "2i", 0.4358, 0.875, 0.9543], ["O", "2i", 0.1838, 0.2797, 0.1169], ["O", "2i", 0.3436, 0.5183, 0.2657], ["N", "2i", 0.2583, 0.5031, 0.5202], ["N", "2i", 0.2741, 0.7336, 0.6953], ["N", "2i", 0.2827, 0.9025, 0.7129]], "relaxed_in": "r²SCAN+rVV10", "starting_structure": "a measured one from the Crystallography Open Database"}, "ground_state": {"method": "r²SCAN+rVV10", "program": "dft", "energy_above_hull_meV_per_atom": 184, "magnetic_order": "none"}, "notes_on_the_results": {"notes": ["Every transition is moved up by 0.83 eV, which makes the least direct gap 3.39 eV, as in HSE06. The band gap in HSE06 is 3.35 eV, and without phonons nothing is absorbed between the two.", "The transition across r²SCAN+rVV10's least direct gap, at the zone-boundary point k = (0.5, 0, 0), is weak: its Kane energy 2|p|²/m is 0.24 eV, as a mean over polarisations. The first transition at that point whose mean Kane energy is 1 eV or more lies 0.94 eV higher.", "Some polarisation reaches 1 per μm at 3.39 eV, and each has done so by 3.99 eV. But they don't all reach it at once until 5.21 eV.", "Up to 10 eV, the mean ε₂, smoothed by 0.1 eV, has 5 peaks, of which the lowest in energy and the most prominent are 0.67 at 3.6 eV, 5.1 at 4.3 eV, 1.9 at 5.4 eV and 2.7 at 6.1 eV.", "The remaining notes are on the crystal's structure and ground state.", "Its volume ends 5% smaller than in the measured structure from which it began. The calculation leaves out thermal and zero-point expansion."]}, "run_times": {"this_property": ["HSE06 single point with band energies (66 atoms, 24 k-points, bands at 5 k-points): 56 s on 32 vCPUs (Intel Xeon).", "r²SCAN+rVV10 single point with independent-particle optics (66 atoms, 36 k-points, 241 bands, k·p interpolation between the k-points): 45 s on 16 vCPUs (Intel Xeon).", "r²SCAN+rVV10 single point with independent-particle optics (66 atoms, 36 k-points, 1 k-point for the optics, 89 empty bands): 39 s on 16 vCPUs (Intel Xeon).", "Together these used 52 vCPU-minutes."]}}